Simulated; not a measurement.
{"formula": "MgGa2Bi", "space_group": "P4/mmm", "property": "optical response and colour of a metal", "method": {"name": "r²SCAN", "program": "dft", "known_error": "In our tests on 21 metals, its reflectance near 633 nm missed the measured one by 4 percentage points in the median, but by 19 to 28 in copper, TiN and AuAl₂, and in an earlier test by 38 in VN."}, "notes": ["The spectrum is that of independent particles, without local fields or spin–orbit coupling. The free electrons' damping isn't calculated, but taken as 0.1 eV. The transitions between bands are smeared by 0.1 eV, and their lifetimes, which would smooth peaks and dips, are left out.", "A reflectance is a flat surface's at normal incidence, and the colour is that of its mirror reflection in daylight. They and ε are means over polarisations. The film is free-standing and has that mean ε, and the sunlight is AM1.5G. The sphere is far smaller than the wavelength, and a value for a range is a mean over photon energy. The dip is the lowest clear local minimum from 390 to 750 nm, and its place is only rough.", "The lowest plasmon is taken as the first energy at which ε₁ rises through zero with an ε₂ under 2, or under 5 if that zero is sharp. The strongest peak of energy loss can lie far higher. Over 8 eV ε₁ often grazes zero, so the plasmon can be many eV wide, and another zero could have counted. Its energy hasn't been tested against measurement."], "values": {"unscreened_plasma_energy_of_free_electrons_eV": 7.66, "least_unscreened_plasma_energy_over_polarisations_eV": 7.53, "polarisation_of_plasmon_and_onset": "none, as they are those of the mean ε", "lowest_plasmon_eV": 13.32, "interband_onset_eV": null, "reflectance_percent": {"450 nm": 77, "550 nm": 74, "633 nm": 74, "650 nm": 75}, "permittivity_at_633_nm": {"ε1": -23, "ε2": 32}, "dip_in_reflectance": {"wavelength_nm": 580, "reflectance_percent": 73}, "interband_ε2": {"0.5 eV": 92, "0.75 eV": 65, "1 eV": 42, "1.25 eV": 36, "1.5 eV": 43, "2 eV": 31, "3 eV": 13, "5 eV": 3.2}, "plasmonic_quality_−ε1/ε2_at_633_nm": 0.71, "colour_CIELAB": {"L*": 89, "a*": 1, "b*": -2, "C*": 3}, "sunlight_absorbed_by_an_opaque_piece_percent": 22, "daylight_through_a_10_nm_film_percent": 12, "width_of_hyperbolic_range_eV": 0.0, "absorption_of_a_small_sphere_in_water_um2_per_um3": {"400 to 700 nm": 7.5, "700 to 1350 nm": 2.6}, "mean_interband_ε2_from_800_to_2500_nm": 53}, "structure": {"cell": {"a": 4.279, "c": 4.966}, "sites": [["Mg", "1a", 0, 0, 0], ["Ga", "2e", 0, 0.5, 0.5], ["Bi", "1c", 0.5, 0.5, 0]], "relaxed_in": "r²SCAN", "starting_structure": "a calculated one from the Alexandria database"}, "ground_state": {"method": "r²SCAN", "program": "dft", "energy_above_hull_meV_per_atom": 201, "magnetic_order": "none"}, "notes_on_the_results": {"notes": ["The free electrons' plasma energy is 7.66 eV (7.7 across c and 7.5 along c). With the transitions between bands, the lowest plasmon lies at 13.32 eV, where the mean ε₁ rises through zero and ε₂, with the free electrons' part, is 0.20.", "The mean ε₂ of the transitions between bands is already over 1 at 0.3 eV, the lowest energy that is looked at, so no onset is given. A clear window, in which it stays under 1 just above the plasmon, is looked for only where the plasmon lies under 5 eV.", "At 633 nm, depending on the polarisation, it reflects 72% across c and 79% along c, a contrast of 8 points by the unrounded values.", "The absorption of a small sphere of it in water has no strong, clear peak between 0.5 and 5 eV, but rises to 58 μm² per μm³ by 5 eV. The sphere's plasmon needs ε₁ near −3.5 and a small ε₂."]}, "run_times": {"this_property": ["r²SCAN single point with independent-particle optics (4 atoms, 588 k-points, 294-point k-mesh for the optics, 54 bands, k·p interpolation between the k-points): 41 s on 4 vCPUs (Intel Xeon)."]}}